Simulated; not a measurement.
{"formula": "Ba2AcPaAs4", "space_group": "P2/m", "property": "spin–orbit splittings at the band edges", "method": {"name": "r²SCAN with spin–orbit coupling", "program": "dft", "known_error": "In our tests on 11 semiconductors with no atom heavier than tellurium, r²SCAN's split-off energies were typically 5% under the measured ones (in Carrier and Wei, arXiv:cond-mat/0403409), while its gaps are usually too narrow, and its spin splittings have had only one test against measurement (Sakano et al., arXiv:1205.3005)."}, "notes": ["The bands, and so the gap, were made self-consistent with spin–orbit coupling, with no atom moved.", "The crystal has an inversion, which with time reversal keeps every level twofold, so no band's spins are split.", "Coordinates of k are in the reciprocal axes of the conventional cell.", "The remaining notes are on the crystal's structure and ground state.", "Few compounds of Pa have been made, so a missing competing phase is likelier than usual.", "The ground state's two gaps alone don't show whether spin–orbit coupling has inverted the bands."], "caution": "The crystal's structure or ground state is in some doubt; see the notes after the results.", "structure": {"cell": {"a": 7.715, "b": 4.45, "c": 7.921, "beta": 108.87}, "sites": [["Ba", "1a", 0, 0, 0], ["Ba", "1e", 0.5, 0.5, 0], ["Ac", "1f", 0, 0.5, 0.5], ["Pa", "1g", 0.5, 0, 0.5], ["As", "2m", 0.2668, 0, 0.716], ["As", "2n", 0.2853, 0.5, 0.2923]], "relaxed_in": "r²SCAN+rVV10", "starting_structure": "a calculated one from the Alexandria database"}, "values": {"r²SCAN_gap_without_the_coupling_eV": 0.38, "r²SCAN_gap_with_the_coupling_eV": 0.33, "valence_top_at": "zone-boundary point k = (0.5, 0, −0.5)", "conduction_bottom_at": "Γ", "valence_spin_splitting_meV": 0, "valence_spin_splitting_coefficient_α_eV_Å": 0, "conduction_spin_splitting_meV": 0, "conduction_spin_splitting_coefficient_α_eV_Å": 0}, "ground_state": {"method": "r²SCAN+rVV10", "program": "dft", "energy_above_hull_meV_per_atom": 18, "magnetic_order": "none"}, "notes_on_the_results": {"notes": ["Without the coupling, neither edge is a threefold level that lies clear of the other bands, so no split-off energy is given.", "The remaining notes are on the crystal's structure and ground state.", "In r²SCAN+rVV10, a gap as narrow as this crystal's is often half the real one, or less."]}, "run_times": {"this_property": ["r²SCAN single point, 2 runs (8 atoms): 7 s (36 k-points) and 32 s (144 k-points) on 4 vCPUs.", "r²SCAN single point with band energies (8 atoms, 100 k-points, bands at 162 k-points): 13 s on 16 vCPUs (AMD EPYC).", "r²SCAN single point with band energies (8 atoms, 100 k-points, bands at 21 k-points): 33 s on 4 vCPUs (Intel Xeon).", "r²SCAN+SOC single point with band energies (8 atoms, 54 k-points, with a search for the band edges over many further k-points): 95 s on 16 vCPUs (AMD EPYC).", "Together these used 34 vCPU-minutes."]}}